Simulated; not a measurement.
{"formula": "Ni2Fe3V(PO4)6", "space_group": "R3", "property": "magnetic ground state among collinear orders", "method": {"name": "r²SCAN+U (U = 2.4 eV on Ni, 2.5 eV on Fe and 1 eV on V)", "program": "dft", "known_error": "On oxides and halides with a U in our tests, it told rightly whether a magnet has a net moment or is an antiferromagnet in 158 of 184, missed measured ordered moments by 0.3 μB on average, and gave an order to 10 of 11 that really have none. Its competing phases and elements may have used any of our builds. Put on one zero, their energies agreed within 0.13 meV per atom in nine of ten, but about one magnetic run in fifty ended in another state."}, "notes": ["The moments are spins alone, and a site's is that within a sphere whose radius is about 0.4 of its atom's shortest bond.", "A label such as Ni1 counts that element's sites, in the structure's order.", "In our tests on oxides, the gap in r²SCAN with a U missed measured ones by 0.5 eV on average, and was about as often too wide as too narrow."], "caution": "Some of these results are doubtful; see the notes after them.", "structure": {"cell": {"a": 8.529, "c": 20.295}, "sites": [["Ni", "3a", 0, 0, 0.0007], ["Ni", "3a", 0, 0, 0.499], ["Fe", "3a", 0, 0, 0.1414], ["Fe", "3a", 0, 0, 0.6432], ["Fe", "3a", 0, 0, 0.8555], ["V", "3a", 0, 0, 0.3535], ["P", "9b", 0.039, 0.369, 0.4151], ["P", "9b", 0.0379, 0.6684, 0.9143], ["O", "9b", 0.0116, 0.8253, 0.3089], ["O", "9b", 0.0092, 0.1715, 0.4206], ["O", "9b", 0.0226, 0.8361, 0.9287], ["O", "9b", 0.1375, 0.4622, 0.4779], ["O", "9b", 0.1459, 0.4607, 0.3539], ["O", "9b", 0.1469, 0.6845, 0.8542], ["O", "9b", 0.1648, 0.483, 0.74], ["O", "9b", 0.1674, 0.6855, 0.24]], "relaxed_in": "r²SCAN+U (U = 2.4 eV on Ni, 2.5 eV on Fe and 1 eV on V)", "starting_structure": "a calculated one from the Materials Project"}, "values": {"magnetic_order": "ferrimagnetic", "kind_of_order_is_decided_in_this_method": false, "net_moment_μB_per_formula_unit": 1.0, "magnetisation_T": 0.027, "site_moments_μB": {"Ni1": -1.76, "Ni2": -1.77, "Fe1": 4.01, "Fe2": -3.99, "Fe3": 4.01, "O4": 0.08, "O5": -0.08, "O6": 0.07, "O7": 0.03, "O8": -0.06}, "list_of_orders": [{"order": "spins opposed in none of the Fe1–Ni1 pairs at 2.85 Å, none of the Fe2–Ni2 pairs at 2.93 Å, none of the Fe3–Ni1 pairs at 2.95 Å, all of the Fe2–Fe3 pairs at 4.31 Å and none of the Fe3–Ni2 pairs at 4.95 Å", "energy_meV_per_magnetic_atom": -10.3}, {"order": "the ground state's order (spins opposed in all of the Fe1–Ni1 pairs at 2.85 Å, none of the Fe2–Ni2 pairs at 2.93 Å, all of the Fe3–Ni1 pairs at 2.95 Å, all of the Fe2–Fe3 pairs at 4.31 Å and all of the Fe3–Ni2 pairs at 4.95 Å)", "energy_meV_per_magnetic_atom": -9.7}, {"order": "spins opposed in none of the Fe1–Ni1 pairs at 2.85 Å, none of the Fe2–Ni2 pairs at 2.93 Å, none of the Fe3–Ni1 pairs at 2.95 Å, all of the Fe2–Fe3 pairs at 4.31 Å and all of the Fe3–Ni2 pairs at 4.95 Å", "energy_meV_per_magnetic_atom": -9.2}, {"order": "Fe opposed to Ni (spins opposed in all of the Fe1–Ni1 pairs at 2.85 Å, all of the Fe2–Ni2 pairs at 2.93 Å, all of the Fe3–Ni1 pairs at 2.95 Å, none of the Fe2–Fe3 pairs at 4.31 Å and all of the Fe3–Ni2 pairs at 4.95 Å)", "energy_meV_per_magnetic_atom": -1.6}, {"order": "parallel spins", "energy_meV_per_magnetic_atom": 0}]}, "ground_state": {"method": "r²SCAN+U", "program": "dft", "energy_above_hull_meV_per_atom": 30}, "notes_on_the_results": {"notes": ["By their coarse meshes of k-points, the list's energies can be several meV off.", "The magnetic order is undecided, since the lowest states are too close to rank with confidence. One of them has opposed spins and no net moment, and the values are for another. Spins are opposed in all of the Fe1–Ni1 pairs at 2.85 Å and in none of the Fe2–Ni2 pairs at 2.93 Å.", "No state is clearly lower than this one, of those found from 41 collinear starts. The list's distances and energies, per Ni or Fe atom, are from rougher runs with fewer k-points, on the structure relaxed from parallel spins. With the full k-points, and relaxed only where that promised a gain, this state lies 9.7 meV per Ni or Fe atom below parallel spins. Relaxing this order promised next to no gain, so its structure is the one to which the parallel start relaxed. The list leaves out further states, from −9.1 up."]}}